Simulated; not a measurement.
{"formula": "SnSe", "space_group": "Cmcm", "property": "point defect", "of": {"defect": "Nd on Sn's site"}, "method": {"name": "HSE06 supercell at one k-point, with the atoms held where r²SCAN+rVV10 left them after a search in PBEsol, and corrected for its size, with the 4f electrons of Nd held in the core, as many as Nd³⁺ has", "program": "VASP 6.6.1, with our DFT code for the band gap and the permittivities, and pydefect 0.10.1 for the correction", "known_error": "This sort of defect wasn't checked systematically, but donors' levels deeper than 0.1 eV were 0.3 eV from measured ones on average, and anion vacancies' 0.5 eV; any level at which the 4f shell of Nd gains or loses an electron is missing, and so is any charge that needs one."}, "notes": ["Charges from +1 to −1 were calculated, in a supercell of 48 atoms whose images lie 11.8 Å apart. There, at one mean-value k-point, away from Γ, VASP relaxed eight defect structures with PBEsol, and then, with r²SCAN+rVV10, the best at each charge that the defect held. A relaxation stops, often at its first step in the second functional, once it is predicted to gain under 4 meV more in the first or 8 meV in the second, and that gain is counted. One that runs out of steps may have up to 50 meV left. The size correction (after Kumagai and Oba) uses a static permittivity taken as 21 to over 200 by axis. In our DFT code's perturbation theory with r²SCAN a polar vibration is imaginary, at 68i cm⁻¹, so the crystal has no static permittivity of its own, and that vibration is taken as real and very soft.", "Only the nearest neighbours are listed, so longer bonds may be left out.", "A shallow level's depth isn't the hybrid's own, since the model takes its mass and permittivity from the study in r²SCAN.", "The remaining notes are on the crystal's structure and ground state.", "A real form can lie above another if it is made at high pressure or temperature. DFT can also misrank two forms, as r²SCAN puts rutile above anatase, and hcp Co above bcc."], "caution": "Some of these results are doubtful; see the notes after them.", "structure": {"cell": {"a": 4.249, "b": 11.787, "c": 4.224}, "sites": [["Sn", "4c", 0, 0.1252, 0.25], ["Se", "4c", 0, 0.3547, 0.25]], "relaxed_in": "r²SCAN+rVV10", "starting_structure": "a calculated one from the Materials Project"}, "values": {"host_band_gap_eV": 0.48, "stable_charges": [1, 0], "transition_levels": [{"charges": "+1/0", "above_valence_band_eV": 0.48, "below_conduction_band_eV": 0.0, "kind": "shallow donor"}]}, "ground_state": {"method": "r²SCAN+rVV10", "program": "our DFT code", "energy_above_hull_meV_per_atom": 20, "magnetic_order": "none"}, "notes_on_the_results": {"notes": ["By its imaginary polar vibration the perfect crystal would distort at 0 K, and these numbers are for the undistorted form.", "VASP then ran HSE06 on two of the defect's structures and on the perfect cell, with the atoms held. Those are the states that were stable in r²SCAN or might become so, and the hybrid hasn't tested any other charge. The valence-band top is the perfect cell's highest level, moved by r²SCAN's step from its k-point to the true top, and the gap of 0.5 eV is HSE06's by our DFT code. These values leave out spin–orbit coupling, which narrows the ground state's gap by 0.03 eV.", "As the Fermi level rises through the gap, the defect's charge goes from +1 to 0. (+1/0) is shallow: no deeper state of its electron was found, and a hydrogen-like model with a calculated band mass of 0.2 free-electron masses binds it by under 0.01 eV. No negative state was found to be stable in the gap.", "Counting from the valence-band top, the study from r²SCAN+rVV10's energies, in the same gap, has (+1/0) shallow, under 0.01 eV from the conduction-band bottom by a hydrogen-like model.", "At a charge of +1, it has 7 Se at 3.05 to 3.32 Å and 2 Sn at 3.38 Å, where Sn had 5 Se at 2.70 to 3.01 Å, and lies 0.5 Å off the site.", "In HSE06 some of the charge is in a band at a charge of 0, so that state is left out.", "The 4f electrons of Nd are held in the core, so any band edge, level or trapping that they would bring is left out. At a charge of −1 the extra electrons spread widely from each of the search's usual starting structures that settled in PBEsol, whose conduction band lies too low. So four distorted starting structures were relaxed again at a k-point where that band lies 0.37 eV higher. None gave a settled structure with those electrons localised in the gap. A DX centre isn't ruled out.", "These further numbers aren't settled. A state at a charge of 0 isn't counted, since some of the charge is in a band. If it is counted, then by HSE06's own states, at +1 and 0, (+1/0) lies 0.60 eV inside the conduction band. The energy of so spread an electron depends on the cell. At its one k-point, the perfect crystal's lowest empty level lies 0.79 eV above the conduction-band bottom, and the electron gains up to 0.10 eV by exchange with itself.", "The remaining notes are on the crystal's structure and ground state.", "The crystal lies 20 meV per atom above another structure of this formula, one from the Materials Project in space group Pnma.", "In r²SCAN+rVV10, a gap as narrow as this crystal's is often half the real one, or less."]}, "run_times": {"this_property": ["Our DFT code, r²SCAN single point, 2 runs (4 atoms): 4 s (120 k-points) and 7 s (420 k-points) on 4 vCPUs (AMD EPYC).", "Our DFT code, r²SCAN single point with band energies, 4 runs (4 atoms): from 5 s (192 k-points, bands at 4 k-points) to 12 s (216 k-points, bands at 203 k-points) on 4 vCPUs (AMD EPYC), summing to 30 s.", "Our DFT code, HSE06 single point with band energies (4 atoms, 189 k-points, bands at 10 k-points): 87 s on 16 vCPUs (AMD EPYC).", "Our DFT code, r²SCAN DFPT Γ-point phonons, permittivity and Born charges with their ground state (4 atoms, 420 k-points, 990-point k-mesh for the density and further k-points of its own for the field's response): 77 s on 16 vCPUs (AMD EPYC).", "pydefect, finite-size charge corrections, 8 runs: 3 to 4 s each on 4 vCPUs (AMD EPYC), summing to 25 s.", "Its runs, timed or not, include those on the perfect crystal, and the semilocal search for the defect's structures."]}}